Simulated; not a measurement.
{"formula": "FeCuAl2", "space_group": "P4/mmm", "property": "Bader charges", "method": {"name": "r²SCAN, with Bader's analysis of the density", "program": "our DFT code", "known_error": "In our tests on over 100 crystals, our DFT code's and VASP's mean charges of an element differed by 0.01 e in the median, and by about 0.3 e at most, in perchlorates, where our DFT code's match a calculation with all the electrons."}, "notes": ["A Bader charge is not an oxidation state: in a salt it's usually smaller, and in an alloy it also counts how the atoms share the space.", "Our own script averages the atoms' charges, and gives any maximum of the density on a bond between two like atoms of a non-metal or metalloid to those atoms.", "Electrons between the atoms, as in an electride, count as an atom's unless the density has a maximum there.", "The remaining notes are on the crystal's structure and ground state.", "r²SCAN can give a metal moments that are too large, or that the real one lacks, and can choose the wrong order."], "values": {"mean_charges_e": {"Fe": -1.65, "Cu": -1.44, "Al": 1.55}, "mean_basin_volumes_Å3": {"Fe": 18.4, "Cu": 17.2, "Al": 7.3}}, "structure": {"cell": {"a": 4.081, "c": 3.012}, "sites": [["Fe", "1a", 0, 0, 0], ["Cu", "1c", 0.5, 0.5, 0], ["Al", "2e", 0, 0.5, 0.5]], "relaxed_in": "r²SCAN", "starting_structure": "a calculated one from the Alexandria database"}, "ground_state": {"method": "r²SCAN", "program": "our DFT code", "energy_above_hull_meV_per_atom": 0, "magnetic_order": "antiferromagnetic"}, "run_times": {"this_property": ["Our DFT code, r²SCAN single point with Bader charges (8 atoms, 864 k-points, spin-polarised): 83 s on 4 vCPUs (Intel Xeon)."]}}